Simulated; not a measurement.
{"formula": "TlBiVI6", "space_group": "P312", "property": "magnetic ordering temperature, exchange couplings and magnons", "method": {"name": "r²SCAN+U+rVV10 (U = 1 eV on V) fit to collinear orders' energies, with a classical Monte Carlo", "program": "The DFT code and UppASD 6.0.2", "known_error": "On oxides and fluorides with a U it was mostly too low, and came within a quarter of the measured ordering temperature for 7 of 9 in our first test but only 1 of 11 in a second, where it gave 0.1 to 2 times the measured one, and it was far too high for a ferromagnetic iodide."}, "notes": ["These values belong to the calculated collinear order, which may well not be the real one, and another order would have others.", "The couplings are from the energies of collinear orders, with the relaxed crystal held. 10 runs were made, in cells of up to 36 atoms. The k-meshes have 9 to 18 points.", "The Curie–Weiss temperature is much rougher than an ordering temperature, and can have the wrong sign where couplings compete.", "A coupling's neighbours are the number of such pairs that an atom of its first site has, on average.", "With the same couplings, quantum spins S would have mean-field and Curie–Weiss temperatures (S + 1)/S times as large as these classical ones.", "With a U the couplings and magnons may still be too strong. Classical spins order too low, which can hide that in the temperature.", "The values leave out spin–orbit coupling.", "The remaining notes are on the crystal's structure and ground state.", "In our tests on five chlorides and bromides, the gap in r²SCAN with a U was up to 1.5 eV too narrow.", "With spin–orbit coupling a gap in r²SCAN+U+rVV10 is usually too narrow, so it needn't be nearer the real one than the gap without.", "r²SCAN+U+rVV10 can choose the wrong magnetic order, or give one to a crystal that really has none."], "caution": "Some of these results are doubtful; see the notes after them.", "structure": {"cell": {"a": 7.641, "c": 7.368}, "sites": [["Tl", "1a", 0, 0, 0], ["Bi", "1d", "1/3", "2/3", 0.5], ["V", "1f", "2/3", "1/3", 0.5], ["I", "6l", 0.3758, 0.0208, 0.2675]], "relaxed_in": "r²SCAN+U+rVV10 (U = 1 eV on V)", "starting_structure": "a calculated one from the Alexandria database"}, "values": {"neel_temperature_K": null, "mean_field_temperature_K": null, "curie_weiss_temperature_K": -4.0, "model_keeps_the_order": null, "magnon_bandwidth_meV": null, "mean_spins_with_what_they_induce_μB": {"V": 3.0}, "chief_couplings": [{"pair": "V–V", "distance_Å": 7.37, "neighbours": 2, "spins": "opposed", "J_meV": -0.13}, {"pair": "V–V", "distance_Å": 7.64, "neighbours": 6, "spins": "67% opposed", "J_meV": -0.13}]}, "ground_state": {"method": "r²SCAN+U+rVV10", "program": "dft", "energy_above_hull_meV_per_atom": 45, "magnetic_order": "antiferromagnetic"}, "notes_on_the_results": {"notes": ["They are fitted to E = −Σ J e·e over pairs of unit vectors, so a positive J favours parallel spins. There are 2 couplings, out to 7.6 Å, which take in those of longer bonds. The fit misses the energies by 0.04 meV per spin, where those energies span 0.81 meV per spin. So large a misfit could hide weak couplings that matter, so the results are rough.", "All of one atom's couplings add up to: V +0.52 meV. In such a sum each counts as positive where it favours this order. In the model, parallel spins lie 0.78 meV per spin above this order, with the structure held.", "Cooled in UppASD, the model ends in a spiral or canted state, 0.06 meV per spin below this order. That gain is 19.6% of the cooled state's energy. In that state the V–V pairs at 7.64 Å that are parallel in this order have a mean cosine of −0.50, and the V–V pairs at 7.64 Å that are opposed in this order have a mean cosine of −0.50. The gain is under twice what the fit misses its own energies by, so it doesn't show which state is really lower.", "In a classical Monte Carlo (UppASD) the cooled state orders at 1.5 K, against 2.5 K in mean field. Since that state isn't the collinear order that was calculated, neither of its temperatures is given as a value.", "The remaining notes are on the crystal's structure and ground state.", "The spins lie 7.4 Å or more apart and hardly couple, so they would be paramagnetic at all but the lowest temperatures.", "The ground state's band edges weren't searched for again with spin–orbit coupling, so its gap with that may be too wide."]}, "run_times": {"this_property": ["r²SCAN+U+rVV10 single point, 8 runs (spin-polarised): from 9 s (18 atoms, 18 k-points) to 43 s (36 atoms, 9 k-points) on 16 vCPUs, summing to 4.1 min.", "r²SCAN+U+rVV10 single point, 2 runs (18 atoms, 18 k-points, spin-polarised): 62 to 65 s each on 4 vCPUs (Intel Xeon).", "UppASD, classical Heisenberg Monte Carlo temperature scan with the model's ground state (2 spins and 8 couplings per cell, supercells of some thousands of spins): 28 s on 16 vCPUs (Intel Xeon).", "Together these used 81 vCPU-minutes."]}}